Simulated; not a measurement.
{"property": "charge levels of a point defect", "host": "monoclinic ZrO₂", "formula": "ZrO2", "space_group": "P2_1/c", "defect": "Ba on a site of Zr", "symbol": "Ba_Zr", "method": "The defects' values and the gaps are calculated by DFT, and not measured. The main ones are the hybrid HSE06's, with PBE0's and r²SCAN's beside them where those were obtained. The program is the DFT code, a plane-wave PAW code, at 420 eV, with one mean-value k-point in each supercell. In every functional the cell is held at r²SCAN's lattice, and the host's sites and the distances between them are r²SCAN's. At each charge r²SCAN relaxed many starts in the small cell (sites, bonds made or broken, spins and random moves), and the best of those in the main cell. HSE06 then relaxed the best few at the charges that might be stable, with further starts where a carrier might settle on one atom. PBE0, whose gap is wider, relaxed HSE06's lowest states again. Charged cells have Kumagai and Oba's correction (Phys. Rev. B 89, 195205), by our own code, with the static permittivity. Band edges are the perfect crystal's in the same functional, a hybrid's from a coarse mesh plus r²SCAN's change to a fine one, and they aren't shifted to the measured gap. As a check of the size, r²SCAN's lowest structures were relaxed again in the large cell. There is no spin–orbit coupling, dispersion term or vibrational energy. Each run's spin is collinear and fixed. Open shells with no net spin were tried only on dangling bonds in a covalent crystal, or where some moments had turned over by themselves. Holes on separate anions were mostly tried only with parallel spins, so their net spin is undecided.", "known_error": "Against 60 measured levels of pairs, most of them in Si and none a deep one in an oxide, this method's HSE06 missed by 0.09 eV on average and by at most 0.42, so close levels or spins may be in the wrong order, and 14 of the 60 came out metastable or at or beyond a band's edge. Against 18 measured binding energies HSE06 missed by 0.21 eV on average and by at most 0.74, nearly always binding too strongly. Other functionals' values weren't checked against measurements. Levels in wide-gap oxides and nitrides are probably less sure, since they move with the share of exact exchange. The large cell moved about 95% of r²SCAN's levels and bindings by 0.09 eV or less, though it tends to move a layered host's further. Searching 61 defects again, with three times the random moves, found a lower state in HSE06 for 5 of them, by 0.2 to 0.5 eV, and at 7 of 183 stable charges.", "definitions": "Each charge has the lowest sites, shape and spin that were found for it, so a level may join states on unlike sites. Levels are thermodynamic. Stable charges, structures and unlabelled values are HSE06's. A level at or just beyond an edge is of a localised state, and may lie inside the real gap, above all where HSE06's is too narrow. Another functional's values are for the same charges, from its own valence band, and may lie outside its own gap. They're left out where no such state was obtained in it, or its lowest isn't counted. A state isn't counted if a carrier has over 30% of its weight spread on the far half of the atoms, so shallow, hydrogen-like levels are missing, and such a donor or acceptor shows as charged across the gap. Nor is one in which the host breaks down at an extreme charge, by joining its anions with more holes than the parts bring or by further atoms leaving their sites, though most that have a milder charge's shape do count, as do most pairs with v_O at +2. Such states weren't searched in full. A state's energy is its cell's less the perfect cell's, with its electrons exchanged at the valence band's top and no reservoir for its atoms. Its nearest atoms are in Å from its middle. An atom's moment is the spin in its share of the cell, which can be a neighbour's dangling bond's. A small v is a vacancy.", "notes_with_values_in_HSE06_unless_they_name_another_method": ["Some of these results are doubtful; see the notes after them."], "band_gap_eV": {"HSE06": 5.21, "PBE0": 5.97, "r2SCAN": 4.16}, "stable_charges_in_HSE06": [2, 1, 0, -2], "charge_transition_levels": [{"transition": "(+2/+1)", "above_valence_band_eV": {"HSE06": 0.34, "r2SCAN": -0.51}, "below_conduction_band_in_HSE06_eV": 4.87}, {"transition": "(+1/0)", "above_valence_band_eV": {"HSE06": 0.7, "r2SCAN": 0.22}, "below_conduction_band_in_HSE06_eV": 4.51}, {"transition": "(0/-2)", "above_valence_band_eV": {"HSE06": 1.59, "PBE0": 1.97, "r2SCAN": 0.83, "r2SCAN_in_the_large_cell": 0.85}, "below_conduction_band_in_HSE06_eV": 3.62}], "levels_of_metastable_charges_between": [{"transition": "(0/-1)", "above_valence_band_eV": {"HSE06": 1.73, "PBE0": 2.11, "r2SCAN": 0.84, "r2SCAN_in_the_large_cell": 0.85}, "below_conduction_band_in_HSE06_eV": 3.48}, {"transition": "(-1/-2)", "above_valence_band_eV": {"HSE06": 1.44, "PBE0": 1.83, "r2SCAN": 0.82, "r2SCAN_in_the_large_cell": 0.84}, "below_conduction_band_in_HSE06_eV": 3.76}], "states": [{"method": "HSE06", "charge": 2, "stable_for_fermi_levels_eV": [0.0, 0.34], "net_spin_μB": 2, "structure": "One Ba lies 0.32 Å from a 7-fold site of Zr, with 8 O at 2.42 to 3.29 Å. Of the host's other atoms, these have drawn together: O–O from 2.58 to 1.47 Å. Its largest moments, in μB, are 0.57 on O, 0.49 on O, 0.47 on O and 0.39 on O.", "energy_eV": {"HSE06": -1760.643}, "of_which_Kumagai_Oba_correction_eV": 0.336, "nearest_atoms": ["Ba 0.00 0.00 0.00", "O 1.12 1.57 1.46", "O -2.10 1.09 -0.60", "O 1.52 -1.19 1.69", "O 1.50 1.60 -1.37", "O -0.53 -0.78 -2.41", "O -1.13 -2.10 1.02", "O 1.91 -1.32 -1.20", "O -3.95 1.39 -1.47", "O -0.15 -1.46 -4.50"], "next_state_found": {"method": "HSE06", "higher_by_eV": {"HSE06": 0.06}, "net_spin_μB": 2, "structure": "One Ba lies 0.36 Å from a 7-fold site of Zr, with 8 O at 2.41 to 3.25 Å. Of the host's other atoms, these have drawn together: O–O from 2.58 to 1.46 Å. Its largest moments, in μB, are 0.74 on O, 0.49 on O, 0.46 on O and 0.20 on O."}}, {"method": "HSE06", "charge": 1, "stable_for_fermi_levels_eV": [0.34, 0.7], "net_spin_μB": 1, "structure": "One O lies between the sites, with 1 O at 1.44 Å, 3 Zr at 2.11 to 2.85 Å and 1 Ba at 2.73 Å. One Ba lies 0.53 Å from a 7-fold site of Zr, with 8 O at 2.40 to 3.05 Å. A 3-fold site of O is empty, 1.16 Å from the O and 1.60 Å from the Ba. Those two atoms are 2.73 Å apart. Its largest moments, in μB, are 0.71 on O and 0.22 on O.", "energy_eV": {"HSE06": -1760.305}, "of_which_Kumagai_Oba_correction_eV": 0.131, "nearest_atoms": ["O -1.14 0.45 -0.39", "Ba 1.22 -0.64 0.41", "O -2.43 0.49 -1.06", "Zr -1.30 2.04 0.99", "Zr -0.82 -0.57 -2.25", "O 2.51 0.78 1.86", "O 0.57 -2.93 0.78", "O 0.82 -1.56 -1.92", "O 2.84 0.80 -0.98", "O -0.37 0.93 2.48", "O 2.78 -2.03 2.03", "O -1.92 -2.08 -0.75", "O -2.82 0.64 1.72", "O 3.27 -2.07 -0.81", "O 0.36 1.05 -2.67", "O 0.55 2.75 0.98", "O -2.00 3.14 -0.68", "Zr -3.52 -0.95 0.31", "O -0.08 -5.01 0.01"], "next_state_found": {"method": "HSE06", "higher_by_eV": {"HSE06": 0.22}, "net_spin_μB": 1, "structure": "One Ba lies 0.37 Å from a 7-fold site of Zr, with 8 O at 2.43 to 3.24 Å. Of the host's other atoms, these have drawn together: O–O from 2.58 to 1.46 Å. Its largest moments, in μB, are 0.51 on O and 0.45 on O."}}, {"method": "HSE06", "charge": 0, "stable_for_fermi_levels_eV": [0.7, 1.59], "net_spin_μB": 0, "structure": "One O lies between the sites, with 1 O at 1.44 Å, 3 Zr at 2.10 to 2.83 Å and 1 Ba at 2.72 Å. One Ba lies 0.55 Å from a 7-fold site of Zr, with 8 O at 2.36 to 3.05 Å. A 3-fold site of O is empty, 1.19 Å from the O and 1.56 Å from the Ba. Those two atoms are 2.72 Å apart.", "energy_eV": {"HSE06": -1759.609}, "of_which_Kumagai_Oba_correction_eV": 0, "nearest_atoms": ["O -1.16 0.44 -0.39", "Ba 1.23 -0.60 0.39", "O -2.44 0.47 -1.04", "Zr -1.30 2.01 1.01", "Zr -0.81 -0.61 -2.22", "O 0.45 -2.74 1.03", "O 2.53 0.77 1.89", "O 0.82 -1.61 -1.92", "O 2.90 0.80 -0.99", "O -0.36 0.91 2.50", "O -1.90 -2.10 -0.74", "O -2.81 0.62 1.73", "O 2.83 -2.03 2.04", "O 0.38 1.02 -2.64", "O 3.28 -2.10 -0.81", "O 0.56 2.72 0.98", "O -1.99 3.12 -0.66", "Zr -3.49 -0.99 0.33"], "next_state_found": {"method": "HSE06", "higher_by_eV": {"HSE06": 0.05}, "net_spin_μB": 0, "structure": "One Ba lies 0.46 Å from a 7-fold site of Zr, with 8 O at 2.36 to 3.07 Å. One O lies between the sites, with 1 O at 1.44 Å, 2 Zr at 2.09 to 2.79 Å and 1 Ba at 2.63 Å. A 3-fold site of O is empty, 1.64 Å from the Ba and 1.69 Å from the O. Those two atoms are 2.63 Å apart."}}, {"method": "HSE06", "charge": -1, "stable_for_fermi_levels_eV": null, "net_spin_μB": 1, "structure": "One Ba lies 0.37 Å from a 7-fold site of Zr, with 8 O at 2.38 to 3.28 Å. Its largest moments, in μB, are 0.51 on O and 0.45 on O.", "energy_eV": {"HSE06": -1757.882}, "of_which_Kumagai_Oba_correction_eV": 0.028}, {"method": "HSE06", "charge": -2, "stable_for_fermi_levels_eV": [1.59, 5.21], "net_spin_μB": 0, "structure": "One Ba lies on a 7-fold site of Zr, with 7 O at 2.35 to 2.59 Å.", "energy_eV": {"HSE06": -1756.438}, "of_which_Kumagai_Oba_correction_eV": 0.204, "nearest_atoms": ["Ba 0.00 0.00 0.00", "O -2.04 1.04 -0.53", "O -1.12 -1.99 0.69", "O 0.98 1.57 1.56", "O -0.77 -0.85 -2.27", "O 1.41 1.61 -1.40", "O 1.34 -1.32 1.74", "O 1.81 -1.38 -1.22"]}], "search": {"charges_tried": [-4, -3, -2, -1, 0, 1, 2], "r2SCAN_relaxations_in_the_small_cell": 285, "r2SCAN_relaxations_in_the_main_cell": 30, "HSE06_relaxations": 37}, "host_crystal": {"lattice": "relaxed in r²SCAN", "primitive_cell_Å": ["5.1540 0.0000 -0.0098", "0.0000 5.2256 0.0000", "-0.8618 0.0000 5.2606"], "atoms_Å": ["Zr 0.9036 0.2201 1.5249", "Zr 3.3885 5.0055 3.7259", "Zr 3.8195 2.8328 1.0956", "Zr 0.4727 2.3927 4.1552", "O -0.1904 3.8812 2.7459", "O 4.4826 1.3444 2.5049", "O 4.0516 1.2684 5.1352", "O 0.2405 3.9572 0.1156", "O 1.6574 0.8734 3.4432", "O 2.6348 4.3522 1.8076", "O 2.2039 3.4861 4.4379", "O 2.0883 1.7394 0.8129"], "static_permittivity_in_r2SCAN_xx_yy_zz": [22.5, 21.0, 16.8], "supercells": {"small": {"atoms": 72, "nearest_image_Å": 9.6}, "main": {"atoms": 144, "nearest_image_Å": 12.5, "matrix": [[-1, -2, -1], [1, -2, 1], [-2, 1, 1]], "k_point": [0.23, -0.23, 0.208]}, "large": {"atoms": 288, "nearest_image_Å": 16}}}, "notes_on_the_results": {"notes_with_values_in_HSE06_unless_they_name_another_method": ["Ba_Zr(+2) has more bonds between the host's anions than at -2, so its further holes may be held by the rearranged host as much as by the defect.", "Ba_Zr(+1) has more of the host's atoms off their sites than at -2, so its further carriers may be held by the rearranged host as much as by the defect.", "Ba_Zr(+1) wasn't searched in full, and its shape wasn't carried to further charges or to pairs, so a pair's binding against it may be too weak.", "Ba_Zr(0) has more of the host's atoms off their sites than at -2, so its further carriers may be held by the rearranged host as much as by the defect.", "Ba_Zr(+2) has a state in which atoms of the host have joined or left their sites to take the further holes, which isn't counted. It would lie under the less positive charges for a Fermi level below 0.89 eV. The state that is given lies 0.75 eV above it.", "The search of Ba_Zr(+2) was cut short, or few of its relaxations ended as this defect, so a lower state may be missing.", "In HSE06 the host traps a hole by itself, 0.17 eV from the band's edge, so a further one that a defect holds no more than 0.05 eV deeper isn't counted."]}, "run_times": ["search of many r²SCAN relaxations, four at a time, in the small cell, 7 runs (72 atoms): 334 to 1,047 s each on 16 vCPUs (AMD EPYC).", "r²SCAN relaxation, in the main cell, 31 runs: 39 to 314 s each on 8 vCPUs (AMD EPYC).", "HSE06 band edges, in the primitive cell (12 atoms): 15 s on 32 vCPUs (AMD EPYC).", "r²SCAN band edges, in the primitive cell, 2 runs (12 atoms): 4 to 33 s each on 32 vCPUs (AMD EPYC).", "HSE06 relaxation, in the main cell, 38 runs: 7 to 36 s each on one H100.", "r²SCAN relaxation, in the large cell, 6 runs: 4 to 12 s each on one H100.", "PBE0 relaxation, in the main cell, 6 runs: 5 to 17 s each on one H100.", "PBE0 band edges, in the primitive cell (12 atoms): 13 s on 32 vCPUs (AMD EPYC)."]}